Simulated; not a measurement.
{"formula": "SrAg2AsS4", "space_group": "I222", "property": "magnetic moments under pressure", "method": {"name": "r²SCAN, from cells of slightly less and more volume with the shape and atoms relaxed, at 0 K", "program": "dft", "known_error": "In our tests of r²SCAN on three strongly magnetic metals, the net moment's fall with pressure was within 12% of the measured one in two of them, but three times too small in YFe₂, and in 29 crystals whose d ln m/d ln V was 1 or more, another meta-GGA found no magnetic order in half, and typically differed by a factor of two in the rest."}, "caution": "Some of these results are doubtful; see the notes after them.", "structure": {"cell": {"a": 6.804, "b": 7.041, "c": 7.74}, "sites": [["Ag", "4i", 0, 0, 0.304], ["Sr", "2b", 0.5, 0, 0], ["As", "2d", 0, 0.5, 0], ["S", "8k", 0.196, 0.3066, 0.1734]], "relaxed_in": "r²SCAN", "starting_structure": "a calculated one from the Alexandria database"}, "values": {"log_moment_slope_with_log_volume": 1.01, "hydrostatic_bulk_modulus_GPa": 41.5}, "ground_state": {"method": "r²SCAN", "program": "dft", "energy_above_hull_meV_per_atom": 105, "magnetic_order": "ferromagnetic", "kind_of_order_is_decided_in_this_method": false}, "notes_on_the_results": {"notes": ["With 2% less and more volume (steps of 0.02 in ln V), and the shape and atoms relaxed, in the same magnetic order, the pressure changes by +0.88 and −0.78 GPa, which is a bulk modulus of 41.5 GPa. Each 1% of volume changes a by 0.07%, b by 0.46% and c by 0.48%.", "The integral of the spin density's size, which is 0.13 μB per atom, changes by −2.32% when squeezed and by +1.70% when stretched, so d ln m/d ln V is 1.01. The net moment changes by −0.019 and +0.013 μB per formula unit.", "In this method a strain lowers the structure's energy, so it is mechanically unstable, and these results are for it with its symmetry kept.", "The remaining notes are on the crystal's structure and ground state.", "The magnetic order is undecided, since a rougher run with opposed spins, which are slight within the atomic spheres, ended near or below parallel spins and wasn't followed up. DFT often gives a metal weak moments that the real one lacks, so this one's may not be real."]}, "run_times": {"this_property": ["r²SCAN relaxation in a fixed cell, 6 runs (8 atoms, 500 k-points, spin-polarised): from 42 s to 84 s (both of those: 4 steps) on 16 vCPUs (Intel Xeon), summing to 5.9 min."]}}